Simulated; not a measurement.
{"formula": "C38H8F20Mo2N2O8", "space_group": "P-1", "property": "spin–orbit splittings at the band edges", "method": {"name": "r²SCAN with spin–orbit coupling", "program": "dft", "known_error": "In our tests on 11 semiconductors with no atom heavier than tellurium, r²SCAN's split-off energies were typically 5% under the measured ones (in Carrier and Wei, arXiv:cond-mat/0403409), while its gaps are usually too narrow, and its spin splittings have had only one test against measurement (Sakano et al., arXiv:1205.3005)."}, "notes": ["The bands, and so the gap, were made self-consistent with spin–orbit coupling, with no atom moved.", "The crystal has an inversion, which with time reversal keeps every level twofold, so no band's spins are split.", "Coordinates of k are in the reciprocal axes of the conventional cell.", "The remaining notes are on the crystal's structure and ground state.", "The gap in r²SCAN+rVV10 is typically 20 to 30% too narrow, by our tests."], "structure": {"cell": {"a": 8.714, "b": 9.53, "c": 11.055, "alpha": 99.99, "beta": 93.49, "gamma": 101.09}, "sites": [["N", "2i", 0.2465, 0.2514, 0.0164], ["H", "2i", 0.0769, 0.0843, 0.9149], ["H", "2i", 0.242, 0.902, 0.8999], ["H", "2i", 0.3834, 0.7614, 0.8947], ["H", "2i", 0.4322, 0.4048, 0.1133], ["Mo", "2i", 0.0515, 0.4138, 0.0205], ["C", "2i", 0.0531, 0.3301, 0.5649], ["C", "2i", 0.0799, 0.2945, 0.4423], ["C", "2i", 0.1097, 0.4829, 0.7751], ["C", "2i", 0.143, 0.4516, 0.6434], ["C", "2i", 0.1973, 0.1136, 0.9573], ["C", "2i", 0.2017, 0.3815, 0.3973], ["C", "2i", 0.2388, 0.7009, 0.1332], ["C", "2i", 0.2623, 0.5377, 0.596], ["C", "2i", 0.2927, 0.504, 0.4739], ["C", "2i", 0.2918, 0.0116, 0.9485], ["C", "2i", 0.3234, 0.9463, 0.2688], ["C", "2i", 0.3562, 0.8111, 0.2183], ["C", "2i", 0.3953, 0.2921, 0.0671], ["C", "2i", 0.3832, 0.107, 0.6699], ["C", "2i", 0.4198, 0.9745, 0.6212], ["C", "2i", 0.4323, 0.0509, 0.3493], ["C", "2i", 0.447, 0.0522, 0.0029], ["C", "2i", 0.4979, 0.1974, 0.0624], ["C", "2i", 0.5051, 0.7871, 0.2528], ["O", "2i", 0.0429, 0.5886, 0.8097], ["O", "2i", 0.1322, 0.7444, 0.074], ["O", "2i", 0.1427, 0.3991, 0.8444], ["O", "2i", 0.2437, 0.5667, 0.1211], ["F", "2i", -0.0063, 0.1771, 0.3687], ["F", "2i", 0.0616, 0.7552, 0.3911], ["F", "2i", 0.184, 0.9783, 0.2463], ["F", "2i", 0.2355, 0.3446, 0.2827], ["F", "2i", 0.2409, 0.1307, 0.6421], ["F", "2i", 0.3157, 0.8744, 0.5436], ["F", "2i", 0.3547, 0.6521, 0.6707], ["F", "2i", 0.3929, 0.1732, 0.4033], ["F", "2i", 0.4122, 0.5838, 0.4304], ["F", "2i", 0.4529, 0.337, 0.7917]], "relaxed_in": "r²SCAN+rVV10", "starting_structure": "a measured one from the Crystallography Open Database"}, "values": {"r²SCAN_gap_without_the_coupling_eV": 1.36, "r²SCAN_gap_with_the_coupling_eV": 1.36, "valence_top_at": "zone-boundary point k = (0, 0, 0.5)", "conduction_bottom_at": "zone-boundary point k = (0.5, 0, −0.5)", "valence_spin_splitting_meV": 0, "valence_spin_splitting_coefficient_α_eV_Å": 0, "conduction_spin_splitting_meV": 0, "conduction_spin_splitting_coefficient_α_eV_Å": 0}, "ground_state": {"method": "r²SCAN+rVV10", "program": "dft", "energy_above_hull_meV_per_atom": 365, "magnetic_order": "none"}, "notes_on_the_results": {"notes": ["Without the coupling, neither edge is a threefold level that lies clear of the other bands, so no split-off energy is given.", "The remaining notes are on the crystal's structure and ground state.", "Its volume ends 7% smaller than in the measured structure from which it began. The calculation leaves out thermal and zero-point expansion."]}, "run_times": {"this_property": ["r²SCAN single point, 2 runs (78 atoms): 15 s (12 k-points) and 32 s (48 k-points) on 16 vCPUs (AMD EPYC).", "r²SCAN single point with band energies, 2 runs (78 atoms, 12 k-points): 22 s (bands at 30 k-points) and 25 s (bands at 36 k-points) on 16 vCPUs (AMD EPYC).", "r²SCAN+SOC single point with band energies (78 atoms, 12 k-points, with a search for the band edges over many further k-points): 61 s on 16 vCPUs (AMD EPYC).", "Together these used 41 vCPU-minutes."]}}